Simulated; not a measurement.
{"formula": "MnAg2Au", "space_group": "I4/mmm", "property": "plasma frequency and Fermi velocity", "method": {"name": "r²SCAN", "program": "The DFT code and BoltzTraP2 26.3.1", "known_error": "In our tests on 28 metals, its plasma frequencies missed the measured ones by 13% in the median and were mostly too high, most of all in the magnets Fe and FeSn, at 1.7 and 2.6 times the measured."}, "notes": ["BoltzTraP2 interpolated the bands from 1748 irreducible k-points. The sums over the Fermi surface are at 300 K, without spin–orbit coupling, averaged over magnetic domains. The plasma frequency is Drude's, unscreened. All electrons are taken to have one mean free path λ, which isn't calculated. Correlations that make electrons heavier are left out.", "These are the figures of the magnetic order that is given, and can change much with that order.", "The remaining notes are on the crystal's structure and ground state.", "A non-collinear magnetic order, of which none was calculated, may be lower.", "r²SCAN can give a metal moments that are too large, or that the real one lacks, and can choose the wrong order."], "caution": "The crystal's structure or ground state is in some doubt; see the notes after the results.", "values": {"plasma_frequency_eV": 4.8, "rms_fermi_velocity_1e5_m_per_s": 7.01, "resistivity_times_mean_free_path_1e-16_ohm_m2": 16.0, "lowest_plasma_frequency_eV": 4.67, "highest_plasma_frequency_eV": 5.05, "resistivity_times_mean_free_path_along_best_axis_1e-16_ohm_m2": 14.4, "resistivity_times_mean_free_path_along_worst_axis_1e-16_ohm_m2": 16.9}, "structure": {"cell": {"a": 3.995, "c": 8.466}, "sites": [["Mn", "2a", 0, 0, 0], ["Ag", "4d", 0, 0.5, 0.25], ["Au", "2b", 0, 0, 0.5]], "relaxed_in": "r²SCAN", "starting_structure": "a calculated one from the Alexandria database"}, "ground_state": {"method": "r²SCAN", "program": "dft", "energy_above_hull_meV_per_atom": 71, "magnetic_order": "antiferromagnetic"}, "notes_on_the_results": {"notes": ["The plasma frequency is 4.67 eV in the ab plane and 5.05 along c, with a root mean square of 4.80. On their own k-mesh, these sums have 0.30 states per eV and atom at the Fermi level.", "The resistivity times λ is 16.9 × 10⁻¹⁶ Ω m² in the ab plane and 14.4 along c, with a harmonic mean of 16.0.", "The remaining notes are on the crystal's structure and ground state.", "In its magnetic order, a distortion strains the crystal by up to 0.2%, which is averaged out in the structure that is given."]}, "run_times": {"this_property": ["r²SCAN single point with band energies, 18 runs (16 atoms, 1,152 k-points, spin-polarised): from 2.0 min (bands at 88 k-points) to 7.7 min (bands at 160 k-points) on 16 vCPUs, summing to 51 min.", "BoltzTraP2, band interpolation and Boltzmann transport, 4 runs (16 atoms, 18 bands): from 10 s (88 irreducible k-points) to 26 s (1,748 irreducible k-points) on 4 vCPUs (AMD EPYC), summing to 67 s.", "Together these used 14 vCPU-hours."]}}